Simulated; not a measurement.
{"formula": "Ba2IrF8", "space_group": "C2/m", "property": "orbital make-up of the electronic states", "method": {"name": "r²SCAN, with Löwdin's projections of the states", "program": "our DFT code", "known_error": "In our tests on 61 crystals, our DFT code and VASP agreed within 0.05 eV on a centre and 1 point on a share nine times in ten, but another choice of orbitals often changes a share by 10 to 60% of itself, and typically moves a centre by 0.1 eV, or by 0.3 for an early metal's d and 0.7 for a metal's p."}, "notes": ["Our DFT code projects the states on free atoms' orbitals, made orthogonal by Löwdin's method, and our own script averages over energy, so counts and shares are approximate.", "A shell's centre is the mean energy of the middle 80% of its filled states, over all its element's atoms, and its marks are the means around their 10% and 90% points. Its count includes its share of the bonds, so a formally empty shell has one too.", "What a shell has below the lowest energy that is counted, as in the 2s bands of N, O and F, is left out, so its count can be short.", "Energies are from the valence-band top, and states are counted down to −12 eV, or −17 for Ba 5p. A shell may have gaps between its marks, so its centre is a mean and needn't be a level. Weight in a distant band can pull a mark far out, and the centre too.", "The shares of the highest filled and the lowest empty state are means over any states that are degenerate with them. Those within 0.3 eV can differ, since a flatter band nearby can outweigh that state.", "The rest of the states lies in shells that aren't named, such as most elements' outer s, or in no orbital, as between the atoms. Most metals' empty p shells aren't projected on, so their neighbours' counts and shares take in part of that weight.", "The empty d shell of Ba is projected on for the shares, and not for the counts.", "The d shell of Ba is wide enough to take in part of the neighbours' states, so its weight in the filled states can be too high.", "These states are calculated without spin–orbit coupling, which would split Ba 5p and Ir 5d.", "The remaining notes are on the crystal's structure and ground state.", "The magnetic orders were compared without spin–orbit coupling, which is strong on Ir, and can change which is lowest.", "r²SCAN can choose the wrong magnetic order, or give one to a crystal that really has none."], "caution": "The crystal's structure or ground state is in some doubt; see the notes after the results.", "structure": {"cell": {"a": 10.709, "b": 8.011, "c": 4.929, "beta": 109.76}, "sites": [["Ba", "4i", 0.3355, 0, 0.6393], ["Ir", "2a", 0, 0, 0], ["F", "4i", 0.1099, 0, 0.765], ["F", "4i", 0.411, 0, 0.1932], ["F", "8j", 0.1195, 0.1693, 0.2427]], "relaxed_in": "r²SCAN", "starting_structure": "a calculated one from the Alexandria database"}, "values": {"filled_shells": {"Ba 5p": {"electrons_per_atom": 5.9, "centre_eV": -10.7, "lower_mark_eV": -10.9, "upper_mark_eV": -9.1}, "Ir 5d": {"electrons_per_atom": 6.4, "centre_eV": -3.3, "lower_mark_eV": -7.0, "upper_mark_eV": -0.2}, "F 2p": {"electrons_per_atom": 5.7, "centre_eV": -4.03, "lower_mark_eV": -6.5, "upper_mark_eV": -2.3}}, "shares_within_0.3_eV_of_the_valence_band_top_percent": {"Ir 5d": 67, "F 2p": 32, "Ba 5d": 1, "the rest": 1}, "shares_within_0.3_eV_of_the_conduction_band_bottom_percent": {"Ir 5d": 71, "F 2p": 27, "Ba 5d": 1, "the rest": 1}, "shares_of_the_highest_filled_state_percent": {"Ir 5d": 67, "F 2p": 32, "the rest": 1}, "shares_of_the_lowest_empty_state_percent": {"Ir 5d": 71, "F 2p": 27, "Ba 5d": 1, "the rest": 1}}, "ground_state": {"method": "r²SCAN", "program": "our DFT code", "energy_above_hull_meV_per_atom": 49, "magnetic_order": "antiferromagnetic"}, "notes_on_the_results": {"notes": ["The highest energy at which Ba 5p holds most of the states is −10.24 eV, and the next band begins 2.95 eV above that.", "The remaining notes are on the crystal's structure and ground state.", "Without a U, the gap in r²SCAN of a compound with moments on an open d shell can be several times too narrow."]}, "run_times": {"this_property": ["Our DFT code, r²SCAN single point with density of states, 2 runs (22 atoms, 100 k-points, 504-point k-mesh for the density of states, spin-polarised): 1.8 to 2.4 min each on 16 vCPUs (AMD EPYC).", "Of these, the runs added for the analysis of the shells (methods run: r²SCAN) used 28 vCPU-minutes.", "Of these, the runs added for the analysis of the band edges (methods run: r²SCAN) used 38 vCPU-minutes.", "A calculation may also rest on runs that weren't added for it."]}}